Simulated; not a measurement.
{"formula": "YPdIn", "space_group": "P-62m", "property": "electron–phonon coupling and superconductivity", "method": {"name": "Harmonic phonons and their coupling to the electrons by linear response in r²SCAN, without spin–orbit coupling, and then the isotropic Eliashberg equations, with an assumed μ* of 0.13, the conventional value (arXiv:cond-mat/9604124), which we take at the phonons' root mean square energy", "program": "dft", "known_error": "In our tests on 39 superconductors it gave 0.3 to 5.5 times the measured transition temperature, and typically 1.3 times, on 20 its λ was typically 1.5 times the value inferred from experiment, and a few metals that hardly superconduct, or don't, got transitions of up to 12 K."}, "notes": ["The mesh of phonons stands for a supercell 11 Å wide. The electrons' smearing of 0.4 eV, with which the phonons were calculated, can hide a weak charge-density wave. For the sums over the Fermi surface, the phonons and their coupling were interpolated onto a much denser mesh.", "Our own script gets the gap at 0 K, which is Δ and not 2Δ, from the isotropic transition by Mitrović's fit, the coherence length from that gap, and the penetration depth from λ and the plasma energy, as means over directions for a crystal without defects."], "caution": "Some of these results are doubtful; see the notes after them.", "values": {"electron_phonon_coupling_lambda": 0.75, "lambda_by_the_element_that_moves": {"Y": 0.24, "Pd": 0.25, "In": 0.26}, "three_lowest_branches_share_of_lambda_percent": 26, "most_strongly_coupled_share_of_the_zone_that_gives_half_of_lambda_percent": 43, "superconducting_temperature_K": 3.9, "superconducting_temperature_at_other_mu_star_K": {"0.10": 5.2, "0.16": 2.8}, "superconducting_temperature_anisotropic_K": 4.1, "superconducting_temperature_by_mcmillans_formula_K": 4.2, "superconducting_temperature_by_allen_and_dynes_formula_K": 4.4, "superconducting_gap_meV": 0.61, "gap_spread_percent": 40, "london_penetration_depth_nm": 69, "coherence_length_nm": 70, "sommerfeld_coefficient_with_phonon_enhancement_mJ_per_K2_per_mol_of_formula_units": 11, "states_of_both_spins_at_fermi_level_per_eV_per_atom": 0.91, "plasma_energy_eV": 3.8, "root_mean_square_fermi_speed_1e6_m_per_s": 0.36, "coupling_weighted_logarithmic_mean_phonon_energy_meV": 11, "coupling_weighted_root_mean_square_phonon_energy_meV": 13, "lambda_times_mean_square_phonon_energy_meV2": 130, "phonon_energy_below_which_half_of_lambda_lies_meV": 13, "highest_phonon_energy_meV": 23}, "structure": {"cell": {"a": 7.7, "c": 3.814}, "sites": [["Y", "3f", 0.4078, 0, 0], ["Pd", "1a", 0, 0, 0], ["Pd", "2d", "1/3", "2/3", 0.5], ["In", "3g", 0.7408, 0, 0.5]], "relaxed_in": "r²SCAN", "starting_structure": "a calculated one from the Materials Project"}, "ground_state": {"method": "r²SCAN", "program": "dft", "energy_above_hull_meV_per_atom": 0, "magnetic_order": "none"}, "notes_on_the_results": {"notes": ["The density of states is averaged over much less than 0.1 eV, and a mean over that range differs from it.", "The anisotropic transition temperature is from equations that let the gap vary over the Fermi surface, and follow the density of states away from the Fermi level. At a quarter of that temperature, the middle 90% of the states at the Fermi level have gaps of 0.48 to 0.73 meV, a spread of 40% of their mean.", "With an eighth of the points on the mesh for the Fermi surface, λ comes out 7% lower, and the transition 0.8 K lower. The density of states on the mesh for the Fermi surface is 6% above the converged one, so λ is probably about as much too high. The figure that is given for the states at the Fermi level is the converged one, and not the mesh's. There were 2 runs, in which the phonons' mesh, the k-points and the Fermi surface's mesh stood for supercells of the following widths. At 11, 34 and 92 Å, the Fermi surface wasn't well resolved, and λ was 0.76. The run at 11, 34 and 137 Å gave this result. The phonons' own mesh wasn't refined. At q = (0, 0, 0.5) and q = (0.5, 0, 0.5) in the reciprocal axes of the cell that is given, where a distortion would double the primitive cell, the phonons are merely interpolated, so an instability there could be missed.", "The Fermi level lies on a narrow peak, where the density of states is 43% above its mean over about 0.2 eV either way. The smeared phonons don't feel that peak, and scattering would wash it out, so λ may be too high. Spin fluctuations are left out, and if they are strong here they would lower the transition, or remove it.", "The remaining notes are on the crystal's structure and ground state.", "Learned potentials relaxed some other structures of this formula and put them higher, and DFT didn't calculate them, so one may still be lower."]}, "run_times": {"this_property": ["r²SCAN single point, 2 runs (9 atoms): 13 s (54 k-points) and 37 s (637 k-points) on 4 vCPUs (AMD EPYC).", "r²SCAN relaxation (9 atoms, 250 k-points, 7 steps): 42 s on 4 vCPUs (AMD EPYC).", "r²SCAN relaxation (9 atoms, 637 k-points, 6 steps): 21 s on 16 vCPUs (AMD EPYC).", "r²SCAN DFPT electron–phonon coupling with its ground state, Boltzmann resistivity and Eliashberg equations, 2 runs (9 atoms, 324 k-points, 12-point q-mesh): 35 min (6,144-point fine k- and q-mesh) and 73 min (20,736-point fine k- and q-mesh) on 60 vCPUs.", "Together these used 109 vCPU-hours."]}}